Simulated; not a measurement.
{"formula": "Rb2Pu2TiSe6", "space_group": "C2/m", "property": "Bader charges", "method": {"name": "r²SCAN+rVV10, with Bader's analysis of the density", "program": "our DFT code", "known_error": "In our tests on over 100 crystals, our DFT code's and VASP's mean charges of an element differed by 0.01 e in the median, and by about 0.3 e at most, in perchlorates, where our DFT code's match a calculation with all the electrons."}, "notes": ["A Bader charge is not an oxidation state: in a salt it's usually smaller, and in an alloy it also counts how the atoms share the space.", "Our own script averages the atoms' charges, and gives any maximum of the density on a bond between two like atoms of a non-metal or metalloid to those atoms.", "The values leave out spin–orbit coupling.", "The remaining notes are on the crystal's structure and ground state.", "A partly filled 5f shell has several states in r²SCAN, and a calculation can end in one that is up to 0.1 eV per atom above the lowest, with another gap and another ranking of the magnetic orders.", "r²SCAN puts the filled 5f levels of plutonium too high and the empty ones too low, so the real gap may be much wider than r²SCAN's.", "r²SCAN+rVV10 can choose the wrong magnetic order, or give one to a crystal that really has none."], "caution": "The crystal's structure or ground state is in some doubt; see the notes after the results.", "values": {"mean_charges_e": {"Rb": 0.81, "Pu": 1.72, "Ti": 1.77, "Se": -1.14}, "mean_basin_volumes_Å3": {"Rb": 29.2, "Pu": 21.4, "Ti": 10.2, "Se": 36.6}}, "structure": {"cell": {"a": 7.137, "b": 12.117, "c": 8.355, "beta": 107.29}, "sites": [["Rb", "4g", 0, 0.1742, 0], ["Pu", "4h", 0, 0.3328, 0.5], ["Ti", "2c", 0, 0, 0.5], ["Se", "4i", 0.2346, 0, 0.3123], ["Se", "8j", 0.22, 0.1508, 0.6905]], "relaxed_in": "r²SCAN+rVV10", "starting_structure": "a calculated one from the Alexandria database"}, "ground_state": {"method": "r²SCAN+rVV10", "program": "our DFT code", "energy_above_hull_meV_per_atom": 48, "magnetic_order": "ferromagnetic", "kind_of_order_is_decided_in_this_method": false}, "notes_on_the_results": {"notes": ["The basins leave out 4% of the cell, where the density is under 0.001 electrons per bohr³.", "The remaining notes are on the crystal's structure and ground state.", "The ground state's moments on plutonium are the spins alone, without the orbital moments that spin–orbit coupling brings. The real moments on plutonium, and their order, may be quite different, or they may vanish.", "The magnetic order is undecided, since an order that lay near or below parallel spins in rougher runs has no final run on this structure.", "The gap depends on the magnetic order: on the k-points of the final runs in r²SCAN+rVV10, an order with opposed spins at +5.9 meV per Pu has a gap of about 0.5 eV, where the given order has none.", "A distortion to a lower symmetry strains the crystal by up to 0.4%, which is averaged out in the structure that is given."]}, "run_times": {"this_property": ["Our DFT code, r²SCAN+rVV10 single point with Bader charges (22 atoms, 144 k-points, spin-polarised): 30 min on 16 vCPUs (Intel Xeon)."]}}